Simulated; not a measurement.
{"fragment": "MoOI3", "formula": "MoOI3", "covered_by": "O*, 9 in the cell, or 8.0 a nm²", "face": "Mo(110)", "about": "Part of a network of reactions for the thermal atomic layer deposition of Mo on itself. The slab was cut from the crystal at rev-vdW-DF2's lattice (a = 3.149 Å), and is 6.7 Å thick, with its lowest 50% of atoms held. In rev-vdW-DF2's tests of this slab with Cl, CO and an adatom, a finer k-mesh than the energies' moved an energy of adsorption by up to 0.03 eV (1.5%), a wider cell (where the site was the same) by 0.02 eV (0.8%), and more held layers by 0.02 eV (0.9%), where the percentages are of those energies' mean size. ", "method": "Plane-wave PAW DFT in our DFT code. rev-vdW-DF2 made the structures and vibrations, from starts that learned potentials proposed, and r²SCAN+rVV10, optB88-vdW and RPBE are single points on those structures. optB88-vdW is close kin to rev-vdW-DF2, so their agreement shows little. RPBE has no dispersion, so it binds large fragments too weakly, to the slab and to each other. A star marks what is adsorbed. Energies are electronic, with no zero-point energy unless they say so. PET-MAD ran with D3 dispersion. The slab is Mo64, with its lowest 32 atoms held, in a cell of 1.12 nm² by 22.5 Å, with a dipole correction. Its k-mesh is 2×2 shifted for structures and 3×3 for energies, which are extrapolated from a Gaussian smearing of 0.2 eV. Each energy had a search for lower electronic states. rev-vdW-DF2's also tested for a magnet, and the other methods have spin only where it found one. In a bond or a structure the slab's atoms are marked (s) and the layer's (l), and z is from the slab's highest atom under the layer alone. Atoms count as bonded within 1.22 times the sum of their covalent radii plus 0.1 Å, and hollows of different stacking aren't told apart. Wavenumbers are with the slab held still, so by the reduced mass the stretch of a bond to one of its atoms is too low, by up to about half where that atom is much the lighter. The layer is held still too, so the stretch of a heavy atom's bond to one of its light atoms can be several times too low. The layer's copies are spectators, and whatever the equation names is added to them. Every structure has that same count, which stay whole on the slab but are arranged anew, and its energy is taken against the layer alone, as its own search arranged it, which needn't be the lowest way. What is added can squeeze the spectators into the rest of a small cell, which can cost more than on a wide face at this coverage. Only a metal atom that is added, bare or in a complex, may bond to spectators, and not if one of its ligands is their like. Any other bond to one counts as another species, and so as another step. Whether such a layer would form, or last at a process's temperature, isn't tested here.", "the_layer_alone_in_rev-vdW-DF2": {"copies_by_their_bonds": {"O to 3 Mo": 9}}, "known_errors": ["Against 9 binding energies of H, O and small molecules on Ru, Rh and Ir, derived from measurements, the mean absolute error was 0.33 eV (29% of the mean size) in rev-vdW-DF2, 0.49 (43%) in r²SCAN+rVV10, 0.33 (29%) in optB88-vdW and 0.29 (25%) in RPBE. In rev-vdW-DF2, all of them were too strong. RPBE's error is mostly that of NH₃ and two alkanes, which it binds too weakly or not at all. In rev-vdW-DF2, 7 differences between them of over 0.2 eV (0.61 on average) were 25% off, and 100% had the right sign. So rev-vdW-DF2 missed our pass mark (0.2 eV and 25%, with differences under 50% off and 85% right in sign). Trends between faces are barely tested. No measured case had a halogen, a precursor or a large ligand, or was on Mo or a compound.", "In all 26 whole reactions that were checked against tabulated enthalpies (of metal halides, carbonyls and RuO₄), all four methods put the way from the gaseous precursor to the film too far uphill, by a mean 1.6 to 1.9 eV a molecule (47% to 57% of the mean size). Their spread doesn't show this error, and how it's shared among the steps is unknown.", "That check is of clean faces. Among spectators only two values were checked, water's binding among O on Ru and CO's barrier to burning among O on Rh (with 0.44 of a layer, against the measured 0.5), and the mean absolute error was 0.18 eV (20% of the mean size) in rev-vdW-DF2, 0.33 (37%) in r²SCAN+rVV10, 0.18 (21%) in optB88-vdW and 0.27 (30%) in RPBE. These are too few for a pass.", "A lower arrangement may exist. A fragment that is no step's reactant has seldom had such a start.", "Of 161 random states and tops on covered faces, a search twice as long from another seed found one lower by over 0.1 eV for 29 (18%), by 1.12 eV at most, and only a higher one for 25. It found one for 1 of the 2 that had none.", "In 14 random cases with no spin in the narrower cells, VASP's r²SCAN+rVV10 gave the saddles' heights over their two ends within 0.008 eV of this program's on average (1.0% of their mean size), and 0.04 eV at worst."], "search": "The learned potential PET-MAD relaxed 72 starts, and then 32 changes to the lowest. Some were set aside, as it bonded to a spectator (29 starts); it broke up (3 starts). Another learned potential relaxed the lowest again. DFT relaxed 5 of the proposed structures.", "reaction": "MoOI3(g) → MoOI3*", "its_energy_eV": {"covered": {"rev-vdW-DF2": -4.71, "r²SCAN+rVV10": -5.08, "optB88-vdW": -4.44, "RPBE": -1.94, "range": "3.14 eV, 78% of their mean size (0.64 eV without RPBE)", "signs": "agree"}, "clean": {"rev-vdW-DF2": -6.97, "r²SCAN+rVV10": -7.53, "optB88-vdW": -6.79, "RPBE": -4.58}}, "rise_from_the_clean_face_eV": {"rev-vdW-DF2": 2.26, "r²SCAN+rVV10": 2.44, "optB88-vdW": 2.35, "RPBE": 2.64, "range": "0.38 eV, 16% of their mean size (0.18 eV without RPBE)", "signs": "agree"}, "in_rev-vdW-DF2": {"bonded": "Mo to 4 Mo; I to 2 Mo (×2); I to 3 Mo; O to 3 Mo", "bonded_on_the_clean_face": "Mo to 4 Mo; I to 3 Mo (×3); O to 3 Mo", "bonds_to_the_slab_Å": {"Mo1–Mo(s)": [2.53, 2.64, 2.75, 2.99], "I2–Mo(s)": [2.86, 3.32], "I3–Mo(s)": [2.91, 3.0, 3.02], "I4–Mo(s)": [2.97, 3.03], "O5–Mo(s)": [2.07, 2.11, 2.21]}, "own_bonds_Å": {"Mo1–I2": 2.78, "Mo1–I3": 2.86, "Mo1–I4": 2.75, "Mo1–O5": 2.13}, "bader_charge_e": -1.3, "bader_charges_e": {"Mo1": 0.6, "I2": -0.28, "I3": -0.27, "I4": -0.27, "O5": -1.07}, "work_function_eV": {"the_layer_alone": 5.43, "with_it": 4.96}, "wavenumbers_cm-1": "35 51 61 72 85 92 93 105 124 160 203 227 352 401 511", "to_the_nearest_spectators_Å": ["I2–O(l) 3.11", "I4–O(l) 3.18", "I4–O(l) 3.20"], "structure_Å": "Mo1 0.00 0.00 1.72; I2 0.21 2.64 2.57; I3 -2.80 -0.06 2.29; I4 -0.03 -2.64 2.48; O5 2.04 0.21 1.16; Mo(s) -0.90 -1.62 -0.17; Mo(s) -1.71 0.97 -0.20; Mo(s) 1.85 -1.42 -0.16; Mo(s) 0.94 1.18 -0.31; Mo(s) 0.07 3.66 -0.10; Mo(s) -3.55 -1.62 -0.15; Mo(s) -4.44 0.98 -0.02; Mo(s) 0.00 -4.15 -0.14; Mo(s) 3.66 1.08 -0.08; O(l) 0.46 5.34 1.04; O(l) -1.42 -5.10 1.02; O(l) 1.37 -5.11 1.01"}, "doubts": ["Some of these results are doubtful; see the notes after them."], "notes_on_the_results": {"doubts": ["In rev-vdW-DF2 2 of 5 starts of MoOI3* on the clean face didn't stay as they were. The lowest of those became MoOI2* + I*, 0.15 eV above the given state, which may be short-lived."]}, "run_times": ["a search for a fragment's layers with the learned potential PET-MAD (89 atoms): 1,288 s on 16 vCPUs (AMD EPYC).", "anneals by molecular dynamics, and relaxations with a learned potential, and not DFT (73 atoms): 126 s on one shared H100.", "relaxations with a learned potential, and not DFT, 2 runs (73 to 78 atoms): 1 to 2 s each on one shared H100.", "rev-vdW-DF2 relaxation of a slab in our DFT code, 10 runs (73 to 78 atoms): 36 to 309 s each on 16 vCPUs (AMD EPYC, Intel Xeon).", "rev-vdW-DF2 single point on a slab in our DFT code, with a search for lower electronic states, 4 runs (73 to 78 atoms): 18 to 708 s each on 16 vCPUs (AMD EPYC, Intel Xeon).", "a search for a fragment's poses with the learned potential PET-MAD (69 atoms): 426 s on 16 vCPUs (AMD EPYC).", "a search for a fragment's poses among spectators with the learned potential PET-MAD (78 atoms): 289 s on 16 vCPUs (AMD EPYC).", "r²SCAN+rVV10 single point on a slab in our DFT code, with a search for lower electronic states, 2 runs (73 to 78 atoms): 95 to 427 s each on 16 vCPUs (AMD EPYC, Intel Xeon).", "optB88-vdW single point on a slab in our DFT code, with a search for lower electronic states, 2 runs (73 to 78 atoms): 36 to 60 s each on 16 vCPUs (AMD EPYC, Intel Xeon).", "RPBE single point on a slab in our DFT code, with a search for lower electronic states, 2 runs (73 to 78 atoms): 32 to 44 s each on 16 vCPUs (AMD EPYC).", "rev-vdW-DF2 force constants of an adsorbate by finite differences in our DFT code (78 atoms): 812 s on 16 vCPUs (Intel Xeon)."]}